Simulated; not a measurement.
{"formula": "YbU(PO4)2", "space_group": "C2", "property": "plasma frequency and Fermi velocity", "method": {"name": "r²SCAN+U (U = 1 eV on uranium)", "program": "The DFT code and BoltzTraP2 26.3.1", "known_error": "In our tests on 28 metals, its plasma frequencies missed the measured ones by 13% in the median and were mostly too high, most of all in the magnets Fe and FeSn, at 1.7 and 2.6 times the measured."}, "notes": ["BoltzTraP2 interpolated the bands from 992 irreducible k-points. The sums over the Fermi surface are at 300 K, without spin–orbit coupling, averaged over magnetic domains. The plasma frequency is Drude's, unscreened. All electrons are taken to have one mean free path λ, which isn't calculated. Correlations that make electrons heavier are left out.", "In reality an actinide's 5f bands are much changed by spin–orbit coupling and by correlation, which are left out, so these figures are only a rough guide wherever those bands reach the Fermi level.", "These figures depend on the U, and this method can leave a real Mott insulator metallic.", "These are the figures of the magnetic order that is given, and can change much with that order.", "The remaining notes are on the crystal's structure and ground state.", "r²SCAN binds trivalent Yb too weakly, by about 0.6 eV for each Yb atom beyond its usual error, and divalent YbCl₂ by 0.4, in our tests against measurement. It also puts Yb's filled 4f levels too high, which narrows the gap of a compound of divalent Yb or closes it.", "The ground state's moments on uranium are the spins alone, without the orbital moments that spin–orbit coupling brings. The real moments on uranium, and their order, may be quite different, or they may vanish.", "r²SCAN+U can choose the wrong magnetic order, or give one to a crystal that really has none."], "caution": "Some of these results are doubtful; see the notes after them.", "values": {"plasma_frequency_eV": 0.09, "rms_fermi_velocity_1e5_m_per_s": 0.05, "resistivity_times_mean_free_path_1e-16_ohm_m2": 366, "lowest_plasma_frequency_eV": 0.06, "highest_plasma_frequency_eV": 0.11, "resistivity_times_mean_free_path_along_best_axis_1e-16_ohm_m2": 216, "resistivity_times_mean_free_path_along_worst_axis_1e-16_ohm_m2": 696}, "structure": {"cell": {"a": 7.493, "b": 5.059, "c": 7.977, "beta": 91.56}, "sites": [["Yb", "2a", 0, 0, 0], ["U", "2b", 0, 0.9843, 0.5], ["P", "4c", 0.1076, 0.4335, 0.7572], ["O", "4c", 0.0548, 0.244, 0.2513], ["O", "4c", 0.0536, 0.7262, 0.7579], ["O", "4c", 0.213, 0.354, 0.915], ["O", "4c", 0.2017, 0.3729, 0.5892]], "relaxed_in": "r²SCAN+U (U = 1 eV on uranium)", "starting_structure": "a calculated one from the Alexandria database"}, "ground_state": {"method": "r²SCAN+U", "program": "dft", "energy_above_hull_meV_per_atom": 0, "magnetic_order": "antiferromagnetic"}, "notes_on_the_results": {"notes": ["The plasma frequency is 0.11 eV along b, 0.08 at 2° from the normal to the ab plane and 0.06 at 2° from a, with a root mean square of 0.09. On their own k-mesh, these sums have 1.30 states per eV and atom at the Fermi level.", "The resistivity times λ is 216 × 10⁻¹⁶ Ω m² along b, 468 at 3° from the normal to the ab plane and 696 at 3° from a, with a harmonic mean of 366.", "A plasma frequency under 0.2 eV may be mostly the k-mesh's noise.", "The remaining notes are on the crystal's structure and ground state.", "The ground state's Fermi level lies less than 0.1 eV above a gap of about 0.6 eV, with 2 electrons between them for every 24 atoms, and less than 0.1 eV below a gap of about 1.5 eV, with 2 holes between them for every 24 atoms.", "The crystal comes out as a metal with its U, which suits insulators: a U favours moments, and an order of charges or orbitals that would open a gap can be missed.", "A further run with spin–orbit coupling ended with markedly other moments than the ground state's, which may or may not be the coupling's doing."]}, "run_times": {"this_property": ["r²SCAN+U single point with band energies, with its SCF unconverged, 20 runs (24 atoms, 384 k-points, spin-polarised): from 13 min to 69 min (both of those: bands at 496 k-points) on 16 vCPUs (Intel Xeon), summing to 12 h.", "r²SCAN+U single point with band energies, 10 runs (24 atoms, 384 k-points, spin-polarised): from 41 min (bands at 496 k-points) to 2.3 h (bands at 126 k-points) on 32 vCPUs, summing to 12 h.", "BoltzTraP2, band interpolation and Boltzmann transport, 3 runs (24 atoms, 4 bands): from 3 s (126 irreducible k-points) to 5 s (992 irreducible k-points) on 4 vCPUs (AMD EPYC), summing to 12 s.", "Together these used 564 vCPU-hours."]}}